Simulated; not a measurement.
{"formula": "La9Ru4In5", "space_group": "I4/mmm", "property": "dilute substitutional solute", "of": {"solute": "Sc"}, "method": {"name": "r²SCAN supercell, relaxed in a fixed cell and corrected for its strain", "program": "dft", "known_error": "In pure non-magnetic metals, plain r²SCAN missed 22 measured heats of solution by 0.13 eV on average and up to 0.5, 32 changes of volume by 0.6 Å³ and up to 3.8, with transition metals' the worst, and 18 bindings with a vacancy by 0.07 eV and up to 0.2, and all three heats at saturation were 0.3 to 0.7 eV too high; no compound was checked."}, "notes": ["One atom of Sc took the place of one of La or In or Ru in a supercell of 54 atoms that repeats every 10.9 Å, and the atoms were relaxed in the fixed cell. Each of five unlike sites was calculated.", "An element's sites are numbered in the order in which the structure lists them."], "structure": {"cell": {"a": 10.884, "c": 8.368}, "sites": [["La", "2a", 0, 0, 0], ["La", "16n", 0, 0.2788, 0.3011], ["Ru", "8i", 0.3484, 0, 0], ["In", "2b", 0, 0, 0.5], ["In", "8h", 0.2196, 0.2196, 0]], "relaxed_in": "r²SCAN", "starting_structure": "a calculated one from the Open Quantum Materials Database"}, "values": {"replaces": "La", "site": ["La", "16n", 0, 0.2788, 0.3011], "heat_of_solution_from_its_element_eV": -0.15, "chemical_potential_of_the_replaced_atom_for_that_heat_from_its_element_eV": -0.54, "heat_of_solution_at_saturation_eV": 0.82, "change_of_volume_Å3_per_solute_atom": -9.4}, "ground_state": {"method": "r²SCAN", "program": "dft", "energy_above_hull_meV_per_atom": 0, "magnetic_order": "none"}, "notes_on_the_results": {"notes": ["Its heat of solution on La2 is −0.15 eV, counted from hcp Sc (space group P6_3/mmc, ferromagnetic in r²SCAN, unlike the real metal; the moments lower that metal by about 40 meV per Sc atom), so dissolving it gives off heat. That is for the growth of the host that favours the solute most, with a chemical potential, counted from the element at 0 K, of −0.54 eV for La, in equilibrium with elemental Ru and solid La₃Ru₂In₃ (structure by analogy). The heat would be 0.26 eV on In2, 0.32 eV on La1, 1.10 eV on Ru and 1.38 eV on In1, in the growth that favours each. So those differences needn't be site preferences. The Sc prefers the site of La2 to that of In2 by 0.39 eV where the host is grown poorest in La, the site of La2 to that of In2 by 0.37 eV where it is poorest in In, and the site of La2 to that of In2 by 0.40 eV where it is poorest in Ru. At saturation the heat on La2 is 0.82 eV, with chemical potentials, counted from the elements at 0 K, of −0.91 eV for Sc and −0.48 eV for La, in equilibrium with solid La₃RuIn from OQMD, solid ScRu from the Materials Project and solid La₈Ru₃In₇ (structure by analogy). That heat depends on how stable solid La₃RuIn and solid La₈Ru₃In₇ really are, for which only a predicted structure was used. The higher the heat at saturation, the less dissolves.", "With the Sc on La2, relaxing moves the nearest atom, Ru, by 0.06 Å outwards. The Sc ends 0.11 Å off the site, and as nearest neighbours has 3 Ru at 2.67 to 3.08 Å. By the cell's stress and the host's bulk modulus, each atom of Sc would shrink the crystal by 9.4 Å³, or 34% of a mean atom's volume. The Sc has next to no moment.", "On In2 the Sc would change the volume by +2.6 Å³, has next to no moment, and has 2 Ru at 2.59 Å. On La1 it would change the volume by −9.2 Å³, has next to no moment, and has 4 In at 3.27 Å, 4 Ru at 3.78 Å and 8 La at 3.91 Å. On Ru it would change the volume by +11.8 Å³, ends 0.81 Å off the site, has next to no moment, and has 1 Ru at 2.59 Å. On In1 it would change the volume by +3.8 Å³, has a moment of 0.96 μB, and has 10 La at 3.52 to 3.89 Å.", "No site between the atoms was calculated. Each cell was relaxed again after the Sc had been pushed 0.3 Å off its place, so that no symmetry could hold it. That gained no more than 0.02 eV. A lower form may still have been missed. Zero-point motion and the entropy of vibrations are left out."]}, "run_times": {"this_property": ["Choice of a supercell: 3 s on 16 vCPUs (AMD EPYC).", "r²SCAN single point, 14 runs: from 98 s to 9.7 min (both of those: 54 atoms, 147 k-points) on 16 vCPUs (Intel Xeon), summing to 61 min.", "r²SCAN relaxation in a fixed cell, 16 runs (54 atoms, 16 k-points): from 42 s (5 steps) to 7.7 min (spin-polarised, 6 steps) on 16 vCPUs (Intel Xeon), summing to 42 min.", "Together these used 27 vCPU-hours.", "Its runs, timed or not, include those on the perfect crystal, but not any shared ones behind its elements' energies and its competing phases."]}}